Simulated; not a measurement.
{"formula": "SrMo6S8", "space_group": "R-3", "property": "dilute substitutional solute", "of": {"solute": "Mn"}, "method": {"name": "r²SCAN supercell, relaxed in a fixed cell and corrected for its strain", "program": "dft", "known_error": "In pure non-magnetic metals, plain r²SCAN missed 22 measured heats of solution by 0.13 eV on average and up to 0.5, 32 changes of volume by 0.6 Å³ and up to 3.8, with transition metals' the worst, and 18 bindings with a vacancy by 0.07 eV and up to 0.2, and all three heats at saturation were 0.3 to 0.7 eV too high; no compound was checked; no magnet was checked in this functional."}, "notes": ["One atom of Mn took the place of one of Sr or Mo or S in a ferromagnetic supercell of 60 atoms that repeats every 11.4 Å, and the atoms were relaxed in the fixed cell. Each of four unlike sites was calculated.", "An element's sites are numbered in the order in which the structure lists them."], "caution": "Some of these results are doubtful; see the notes after them.", "structure": {"cell": {"a": 9.314, "c": 11.624}, "sites": [["Sr", "3a", 0, 0, 0], ["Mo", "18f", 0.0134, 0.1704, 0.4053], ["S", "6c", 0, 0, 0.2467], ["S", "18f", 0.0115, 0.3768, 0.2517]], "relaxed_in": "r²SCAN", "starting_structure": "a measured one from the Crystallography Open Database"}, "values": {"replaces": "Sr", "heat_of_solution_from_its_element_eV": -0.27, "chemical_potential_of_the_replaced_atom_for_that_heat_from_its_element_eV": -4.06, "heat_of_solution_at_saturation_eV": 0.51, "change_of_volume_Å3_per_solute_atom": -2.9, "solute_moment_μB": -4.1}, "ground_state": {"method": "r²SCAN", "program": "dft", "energy_above_hull_meV_per_atom": 0, "magnetic_order": "ferromagnetic", "kind_of_order_is_decided_in_this_method": false}, "notes_on_the_results": {"notes": ["Its heat of solution on Sr is −0.27 eV, counted from antiferromagnetic δ-Mn (space group Im-3m, lower in r²SCAN than its usual form), so dissolving it gives off heat. That is for the growth of the host that favours the solute most, with a chemical potential, counted from the element at 0 K, of −4.06 eV for Sr, in equilibrium with elemental Mo and solid MoS₂ from the Materials Project. The heat would be 0.03 eV on Mo, 1.12 eV on S1 and 1.34 eV on S2, in the growth that favours each. So those differences needn't be site preferences. The Mn prefers the site of Sr to that of Mo by 0.55 eV where the host is grown poorest in Sr, the site of Mo to that of Sr by 0.18 eV where it is poorest in Mo, and the site of Mo to that of Sr by 0.14 eV where it is poorest in S. At saturation the heat on Sr is 0.51 eV, with chemical potentials, counted from the elements at 0 K, of −0.77 eV for Mn and −4.06 eV for Sr, in equilibrium with elemental Mo, solid MoS₂ from the Materials Project and solid MnS from the Materials Project. The higher the heat at saturation, the less dissolves.", "With the Mn on Sr, relaxing moves the nearest atoms: 8 S by between 0.08 Å inwards and 0.09 Å outwards. The Mn ends 2.02 Å off the site, and as nearest neighbours has 5 S at 2.41 to 2.73 Å. By the cell's stress and the host's bulk modulus, each atom of Mn would shrink the crystal by 2.9 Å³, or 15% of a mean atom's volume. The Mn has a moment of 4.14 μB, against the host's. It changes the crystal's net moment by −7.17 μB.", "On Mo the Mn would change the volume by −2.5 Å³, has a moment of 2.66 μB against the host's, and has 5 S at 2.28 to 2.41 Å and 4 Mo at 2.78 to 2.88 Å. On S1 it would change the volume by +0.8 Å³, ends 2.13 Å off the site, has a moment of 3.75 μB against the host's, and has 3 S at 2.32 to 2.39 Å and 1 Mo at 2.62 Å. On S2 it would change the volume by −1.5 Å³, ends 1.69 Å off the site, has a moment of 4.25 μB against the host's, and has 4 S at 2.49 to 2.98 Å.", "No site between the atoms was calculated. Each cell was relaxed again after the Mn had been pushed 0.3 Å off its place, so that no symmetry could hold it. That lowered the cell's energy by 0.61 eV for the lone Mn on Sr and 1.44 eV for the lone Mn on S1, and the results above are for those forms. A lower form may still have been missed. Zero-point motion and the entropy of vibrations are left out.", "The real host may have no moments, and any that they induce on the solute would then be false too.", "The remaining notes are on the crystal's structure and ground state.", "The magnetic order is undecided, since a rougher run with opposed spins, which are slight within the atomic spheres, ended near or below parallel spins and wasn't followed up. DFT often gives a metal weak moments that the real one lacks, so this one's may not be real.", "The ground state's Fermi level lies about 0.4 eV below a gap of about 1.2 eV, with 2 holes between them for every 15 atoms."]}, "run_times": {"this_property": ["Choice of a supercell: 2 s on 16 vCPUs (AMD EPYC).", "r²SCAN single point, 28 runs (spin-polarised): from 20 s (15 atoms, 500 k-points) to 67 min (60 atoms, 5×5×5 k-mesh) on 16 vCPUs (AMD EPYC), summing to 3.5 h.", "r²SCAN relaxation in a fixed cell, 16 runs (60 atoms, 3×3×3 k-mesh, spin-polarised): from 78 s (5 steps) to 38 min (10 steps) on 16 vCPUs (AMD EPYC), summing to 2.1 h.", "Together these used 89 vCPU-hours.", "Its runs, timed or not, include those on the perfect crystal, but not any shared ones behind its elements' energies and its competing phases."]}}